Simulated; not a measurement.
{"formula": "Pd8Cu2Sb", "space_group": "C2/m", "property": "relaxed structure and formation energy", "method": {"name": "r²SCAN", "program": "dft", "known_error": "On alloys and other crystals with few anions or none in our tests, it missed measured formation enthalpies by 0.05 eV per atom and volumes by 1.5% on average. Its competing phases and elements may have used any of our builds. Put on one zero, their energies agreed within 0.13 meV per atom in nine of ten, but about one magnetic run in fifty ended in another state."}, "notes": ["A learned potential took the relaxation's first steps, and DFT finished it. No distortion of lower symmetry was looked for, except any that an order of spins or orbitals brings, so the crystal may be unstable against one.", "The values with spin–orbit coupling rest on a further run, with no atom moved. All the others leave it out.", "The hull is built from a list of measured and predicted phases of these elements, in the same method. Most of those were relaxed by a learned potential and then loosely by DFT, which in a few left the potential's cell as it was.", "In our tests the cohesive energies of 22 transition metals missed by 0.4 eV per atom on average, and a compound carries its elements' errors in proportion.", "The states at the Fermi level are averaged over about 0.1 eV.", "A label such as Pd1 counts that element's sites, in the structure's order.", "The formation energy is relative to fcc Pd (ferromagnetic in r²SCAN, unlike the real metal; the moments lower that metal by about 10 meV per Pd atom), fcc Cu and rhombohedral Sb.", "Our list of phases has no other structure of this formula, so none was compared."], "structure": {"cell": {"a": 13.815, "b": 4.025, "c": 6.069, "beta": 105.38}, "sites": [["Pd", "4i", 0.0977, 0, 0.4614], ["Pd", "4i", 0.1817, 0, 0.9192], ["Pd", "4i", 0.3535, 0, 0.7965], ["Pd", "4i", 0.4539, 0, 0.2696], ["Cu", "4i", 0.2743, 0, 0.3601], ["Sb", "2a", 0, 0, 0]], "relaxed_in": "r²SCAN", "before_relaxation": {"source": "a calculated one from the Alexandria database", "space_group": "C2/m", "cell": {"a": 14.005, "b": 4.067, "c": 6.121, "beta": 105.06}, "sites": [["Pd", "4i", 0.097, 0, 0.4605], ["Pd", "4i", 0.1815, 0, 0.9189], ["Pd", "4i", 0.3538, 0, 0.7974], ["Pd", "4i", 0.4541, 0, 0.2692], ["Cu", "4i", 0.2743, 0, 0.3603], ["Sb", "2a", 0, 0, 0]]}}, "values": {"formation_energy_eV_per_atom": -0.204, "energy_above_hull_meV_per_atom": 15, "cohesive_energy_eV_per_atom": 4.13, "band_gap_eV": 0.0, "states_at_fermi_level_per_eV_per_atom": 0.49, "unenhanced_sommerfeld_coefficient_mJ_per_K2_per_mol_of_atoms": 1.16, "density_g_per_cm3": 11.23, "volume_Å3_per_atom": 14.79, "magnetic_order": "none", "formation_energy_with_spin_orbit_eV_per_atom": -0.201, "band_gap_with_spin_orbit_eV": 0.0, "states_at_fermi_level_with_spin_orbit_per_eV_per_atom": 0.49, "dimensions_of_bonding": 3, "is_polar": false, "nearest_neighbours_Å": {"Pd–Cu": 2.58, "Pd–Sb": 2.68}, "neighbours": {"Pd1": "3 Cu (1 at 2.67 and 2 at 2.71 Å), 8 Pd at 2.71 to 2.86 Å and 1 Sb at 2.77 Å [cuboctahedron]", "Pd2": "3 Cu (1 at 2.64 and 2 at 2.80 Å), 8 Pd at 2.67 to 2.78 Å and 1 Sb at 2.68 Å [cuboctahedron]", "Pd3": "3 Cu (1 at 2.58 and 2 at 2.68 Å), 7 Pd at 2.67 to 2.84 Å and 2 Sb at 2.89 Å [cuboctahedron]", "Pd4": "1 Cu at 2.68 Å, 9 Pd at 2.75 to 2.85 Å and 2 Sb at 2.77 Å [cuboctahedron]", "Cu": "10 Pd at 2.58 to 2.80 Å and 2 Cu at 2.83 Å [cuboctahedron]", "Sb": "12 Pd (2 at 2.68, 6 at 2.77 and 4 at 2.89 Å) [cuboctahedron]"}, "shortest_distances_of_other_pairs_Å": {"Cu–Sb": 3.84}, "lowest_mixture_of_other_formulas": [{"formula": "Pd13Sb2", "space_group": "P-1", "share_of_atoms": 0.455, "formation_energy_eV_per_atom": -0.256, "structure_is_by_analogy": true}, {"formula": "PdCu", "space_group": "Pm-3m", "share_of_atoms": 0.364, "formation_energy_eV_per_atom": -0.124, "structure_is_from": "the Materials Project"}, {"formula": "Pd5Sb", "space_group": "C2/m", "share_of_atoms": 0.182, "formation_energy_eV_per_atom": -0.315, "structure_is_by_analogy": true}], "energy_above_that_mixture_meV_per_atom": 15}, "notes_on_the_results": {"notes": ["The relaxed crystal is itself among the listed phases, one from Alexandria.", "No lower state came from starting with parallel spins."]}, "run_times": {"relaxation_and_ground_state": ["The learned potential PET-MAD, first guess at the structure, which DFT may not use (11 atoms): 13 s on 4 vCPUs (AMD EPYC).", "r²SCAN single point, 2 runs (11 atoms): 15 s (200 k-points, light settings) and 20 s (72 k-points, spin-polarised) on 4 vCPUs (AMD EPYC).", "r²SCAN single point, 3 runs (11 atoms): from 10 s (200 k-points, spin-polarised, light settings) to 15 s (600 k-points) on 16 vCPUs (AMD EPYC), summing to 37 s.", "r²SCAN relaxation (11 atoms, 240 k-points, 5 steps): 14 s on 16 vCPUs (AMD EPYC).", "r²SCAN single point with band energies (11 atoms, 315 k-points, bands at 404 k-points): 20 s on 16 vCPUs (AMD EPYC).", "r²SCAN single point with density of states (11 atoms, 135 k-points, 1,080-point k-mesh for the density of states): 10 s on 16 vCPUs (AMD EPYC).", "r²SCAN+SOC single point with density of states (11 atoms, 135 k-points, 1,080-point k-mesh for the density of states): 59 s on 16 vCPUs (AMD EPYC).", "Together these used 41 vCPU-minutes."]}}